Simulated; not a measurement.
{"series": "dissociative adsorption, as the site changes (reaction: H₂O(g) → OH* + H*; crystal: Si; face: (110); cover of the other sites: H)", "what_changes": "the site", "about": "These values are gathered from the members' own records, and the series may have further members that aren't given here. A pair of members is compared in the methods that have both. The methods disagree on it if two put it in opposite orders, each by more than any stated margin, and it's otherwise too close to tell if one is within that margin. Signs are counted likewise. A percentage is null where the mean size is within the margin. Agreement between methods doesn't show that they're right.", "quantities": [{"quantity": "the largest rise on the whole way from the reactants to the products, any desorption included, in eV", "methods_and_checks": [{"for": ["at two bonded surface atoms (bare Si and bare Si)"], "about": "Plane-wave PAW DFT on slabs in the DFT code, with no zero-point terms. A learned potential proposed the structures, r²SCAN+rVV10 converged them, and any other method is a single point on those. This sort of step missed our check against measurements. Against 3 measured activation energies of hydrides' and HCl's sticking on Si(001) and Ge(001), with zero-point terms added and the lowest of our mechanisms for each, r²SCAN+rVV10 was off by 0.33 eV on average (98% of their mean size), and too low in each. On the same structures the error was 0.26 eV (77%) in HSE06-D3(BJ), 0.21 eV (62%) in rev-vdW-DF2, 0.19 eV (57%) in RPBE. An apparent activation energy of sticking is only a rough measure of the saddle's energy from the gas. RPBE has no dispersion term, so can put a state that dispersion binds, as it does a large adsorbed molecule, far too high. The methods' agreement is therefore also counted without it. A value “on a cluster” is a hybrid's on the slab, corrected to the named method on a cluster that is cut from it, and so isn't independent of that hybrid's."}, {"for": ["at two top atoms that face each other across a trough (bare Si and bare Si)"], "about": "Plane-wave PAW DFT on slabs in the DFT code, with no zero-point terms. A learned potential proposed the structures, r²SCAN+rVV10 converged them, and any other method is a single point on those. This sort of step missed our check against measurements. Against 3 measured activation energies of hydrides' and HCl's sticking on Si(001) and Ge(001), with zero-point terms added and the lowest of our mechanisms for each, r²SCAN+rVV10 was off by 0.33 eV on average (98% of their mean size), and too low in each. On the same structures the error was 0.26 eV (77%) in HSE06-D3(BJ), 0.21 eV (62%) in rev-vdW-DF2, 0.19 eV (57%) in RPBE. An apparent activation energy of sticking is only a rough measure of the saddle's energy from the gas. RPBE has no dispersion term, so can put a state that dispersion binds, as it does a large adsorbed molecule, far too high. The methods' agreement is therefore also counted without it."}], "members": [{"member": "at two bonded surface atoms (bare Si and bare Si)", "r²SCAN+rVV10": 0.52, "CCSD(T) on a cluster": 0.69, "HSE06-D3(BJ)": 0.62, "rev-vdW-DF2": 0.54, "RPBE": 0.53, "ωB97M-V on a cluster": 0.74}, {"member": "at two top atoms that face each other across a trough (bare Si and bare Si)", "note": "No saddle was found.", "r²SCAN+rVV10": 0.0}]}, {"quantity": "the adsorption energy, in eV", "methods_and_checks": [{"for": ["at two bonded surface atoms (bare Si and bare Si)"], "about": "Plane-wave PAW DFT on slabs in the DFT code, with no zero-point terms. A learned potential proposed the structures, r²SCAN+rVV10 converged them, and any other method is a single point on those. This sort of step missed our check against measurements. Against 3 measured activation energies of hydrides' and HCl's sticking on Si(001) and Ge(001), with zero-point terms added and the lowest of our mechanisms for each, r²SCAN+rVV10 was off by 0.33 eV on average (98% of their mean size), and too low in each. On the same structures the error was 0.26 eV (77%) in HSE06-D3(BJ), 0.21 eV (62%) in rev-vdW-DF2, 0.19 eV (57%) in RPBE. An apparent activation energy of sticking is only a rough measure of the saddle's energy from the gas. RPBE has no dispersion term, so can put a state that dispersion binds, as it does a large adsorbed molecule, far too high. The methods' agreement is therefore also counted without it. A value “on a cluster” is a hybrid's on the slab, corrected to the named method on a cluster that is cut from it, and so isn't independent of that hybrid's."}, {"for": ["at two top atoms that face each other across a trough (bare Si and bare Si)"], "about": "Plane-wave PAW DFT on slabs in the DFT code, with no zero-point terms. A learned potential proposed the structures, r²SCAN+rVV10 converged them, and any other method is a single point on those. This sort of step missed our check against measurements. Against 3 measured activation energies of hydrides' and HCl's sticking on Si(001) and Ge(001), with zero-point terms added and the lowest of our mechanisms for each, r²SCAN+rVV10 was off by 0.33 eV on average (98% of their mean size), and too low in each. On the same structures the error was 0.26 eV (77%) in HSE06-D3(BJ), 0.21 eV (62%) in rev-vdW-DF2, 0.19 eV (57%) in RPBE. An apparent activation energy of sticking is only a rough measure of the saddle's energy from the gas. RPBE has no dispersion term, so can put a state that dispersion binds, as it does a large adsorbed molecule, far too high. The methods' agreement is therefore also counted without it."}], "members": [{"member": "at two bonded surface atoms (bare Si and bare Si)", "r²SCAN+rVV10": -0.96, "CCSD(T) on a cluster": -0.85, "HSE06-D3(BJ)": -0.89, "rev-vdW-DF2": -0.84, "RPBE": -0.42, "ωB97M-V on a cluster": -0.97}, {"member": "at two top atoms that face each other across a trough (bare Si and bare Si)", "r²SCAN+rVV10": -0.18, "HSE06-D3(BJ)": -0.18, "rev-vdW-DF2": -0.2, "RPBE": 0.02}], "agreement": {"margin": 0.03, "all methods but CCSD(T) on a cluster and RPBE and ωB97M-V on a cluster": {"on_each_member's_sign": {"agree": 2, "disagree": 0}, "on_each_pair's_order": {"agree": 1, "disagree": 0}}, "all methods": {"on_each_member's_sign": {"agree": 1, "disagree": 0, "too_close_to_tell": 1}, "on_each_pair's_order": {"agree": 1, "disagree": 0}}, "HSE06-D3(BJ) against r²SCAN+rVV10": {"on_each_member's_sign": {"agree": 2, "disagree": 0}, "on_each_pair's_order": {"agree": 1, "disagree": 0}, "mean_difference": 0.035, "mean_absolute_difference_as_percent_of_the_mean_size": 6.1, "mean_absolute_difference_in_changes_between_members_as_percent_of_their_mean_size": 9.0}, "rev-vdW-DF2 against r²SCAN+rVV10": {"on_each_member's_sign": {"agree": 2, "disagree": 0}, "on_each_pair's_order": {"agree": 1, "disagree": 0}, "mean_difference": 0.05, "mean_absolute_difference_as_percent_of_the_mean_size": 12.3, "mean_absolute_difference_in_changes_between_members_as_percent_of_their_mean_size": 17.9}, "RPBE against r²SCAN+rVV10": {"on_each_member's_sign": {"agree": 1, "disagree": 0, "too_close_to_tell": 1}, "on_each_pair's_order": {"agree": 1, "disagree": 0}, "mean_difference": 0.37, "mean_absolute_difference_as_percent_of_the_mean_size": 64.9, "mean_absolute_difference_in_changes_between_members_as_percent_of_their_mean_size": 43.6}}}, {"quantity": "the reaction energy, in eV", "methods_and_checks": [{"for": ["at two bonded surface atoms (bare Si and bare Si)"], "about": "Plane-wave PAW DFT on slabs in the DFT code, with no zero-point terms. A learned potential proposed the structures, r²SCAN+rVV10 converged them, and any other method is a single point on those. This sort of step missed our check against measurements. Against 3 measured activation energies of hydrides' and HCl's sticking on Si(001) and Ge(001), with zero-point terms added and the lowest of our mechanisms for each, r²SCAN+rVV10 was off by 0.33 eV on average (98% of their mean size), and too low in each. On the same structures the error was 0.26 eV (77%) in HSE06-D3(BJ), 0.21 eV (62%) in rev-vdW-DF2, 0.19 eV (57%) in RPBE. An apparent activation energy of sticking is only a rough measure of the saddle's energy from the gas. RPBE has no dispersion term, so can put a state that dispersion binds, as it does a large adsorbed molecule, far too high. The methods' agreement is therefore also counted without it. A value “on a cluster” is a hybrid's on the slab, corrected to the named method on a cluster that is cut from it, and so isn't independent of that hybrid's."}, {"for": ["at two top atoms that face each other across a trough (bare Si and bare Si)"], "about": "Plane-wave PAW DFT on slabs in the DFT code, with no zero-point terms. A learned potential proposed the structures, r²SCAN+rVV10 converged them, and any other method is a single point on those. This sort of step missed our check against measurements. Against 3 measured activation energies of hydrides' and HCl's sticking on Si(001) and Ge(001), with zero-point terms added and the lowest of our mechanisms for each, r²SCAN+rVV10 was off by 0.33 eV on average (98% of their mean size), and too low in each. On the same structures the error was 0.26 eV (77%) in HSE06-D3(BJ), 0.21 eV (62%) in rev-vdW-DF2, 0.19 eV (57%) in RPBE. An apparent activation energy of sticking is only a rough measure of the saddle's energy from the gas. RPBE has no dispersion term, so can put a state that dispersion binds, as it does a large adsorbed molecule, far too high. The methods' agreement is therefore also counted without it."}], "members": [{"member": "at two bonded surface atoms (bare Si and bare Si)", "r²SCAN+rVV10": -2.91, "CCSD(T) on a cluster": -2.82, "HSE06-D3(BJ)": -2.73, "rev-vdW-DF2": -2.63, "RPBE": -2.25, "ωB97M-V on a cluster": -2.87}, {"member": "at two top atoms that face each other across a trough (bare Si and bare Si)", "r²SCAN+rVV10": -2.87, "HSE06-D3(BJ)": -2.76, "rev-vdW-DF2": -2.8, "RPBE": -2.39}], "agreement": {"margin": 0.03, "all methods but CCSD(T) on a cluster and RPBE and ωB97M-V on a cluster": {"on_each_member's_sign": {"agree": 2, "disagree": 0}, "on_each_pair's_order": {"agree": 0, "disagree": 1}}, "all methods": {"on_each_member's_sign": {"agree": 2, "disagree": 0}, "on_each_pair's_order": {"agree": 0, "disagree": 1}}, "HSE06-D3(BJ) against r²SCAN+rVV10": {"on_each_member's_sign": {"agree": 2, "disagree": 0}, "on_each_pair's_order": {"agree": 0, "disagree": 0, "too_close_to_tell": 1}, "mean_difference": 0.145, "mean_absolute_difference_as_percent_of_the_mean_size": 5.0, "mean_absolute_difference_in_changes_between_members_as_percent_of_their_mean_size": 175.0}, "rev-vdW-DF2 against r²SCAN+rVV10": {"on_each_member's_sign": {"agree": 2, "disagree": 0}, "on_each_pair's_order": {"agree": 0, "disagree": 1}, "mean_difference": 0.175, "mean_absolute_difference_as_percent_of_the_mean_size": 6.1, "mean_absolute_difference_in_changes_between_members_as_percent_of_their_mean_size": 525.0}, "RPBE against r²SCAN+rVV10": {"on_each_member's_sign": {"agree": 2, "disagree": 0}, "on_each_pair's_order": {"agree": 0, "disagree": 1}, "mean_difference": 0.57, "mean_absolute_difference_as_percent_of_the_mean_size": 19.7, "mean_absolute_difference_in_changes_between_members_as_percent_of_their_mean_size": 450.0}}}]}